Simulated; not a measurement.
{"property": "core-level binding energies and their shifts (XPS)", "molecule": "SiMe(OMe)3", "molecule_name": "trimethoxy(methyl)silane", "structure_from": "One conformer of a single free molecule, which r²SCAN+rVV10 in our DFT code relaxed from the learned potential OrbMol's. Some such vapours are largely dimers, and some of these compounds may never have been made.", "series": ["Core levels of the methoxysilanes, as free molecules, changing the number of methoxy groups"], "definition": "A binding energy is the energy that takes one electron out of that atom's core shell, with the other electrons relaxed and the nuclei held, as in the main line of an X-ray photoelectron spectrum (XPS). It counts from the vacuum level. A shift is this line less the other, so that a positive one is a higher binding energy. Its initial-state part is the change in the depth of the shell's Kohn–Sham level without a hole, and its final-state part is the rest, which is negative where the hole is better screened. Satellites, multiplets and vibrations are left out.", "method": "Plane-wave PAW DFT in VASP 6.6.1, in r²SCAN, HSE06, RPBE and PBEsol, all on that one structure, with a cutoff of 450 eV, real-space projectors, Gaussian smearing of 0.05 eV and a cube 17 Å wide, with the Coulomb kernel cut off. The PAW files are Si_GW, C, H and O. Each energy is the difference of two self-consistent total energies, with and without the hole (ΔSCF). The hole is spherical and has no spin, and the rest of the core is frozen. The runs have no spin. The electron leaves the molecule. With a hole the bands' fillings are held, with few or no empty bands, so VASP's warnings of too few bands and of their order are expected. The energy is minimised until a step gains under 3 meV, or for at most 40 steps (twice, if those still gain over 30), in PBEsol from the ground state's orbitals, and then in each other functional from the last one's. That aims at the state which grows out of the ground state, though where the hole pulls an empty level down, electrons can drift into it. Charges are Bader's, from critic2, and count the hole's own. They're only a rough guide to a shift, since a hole makes its atom's basin swell, and the border between two atoms of one element moves easily.", "scale": "The calculation gives only differences, so each functional is made to match one measured line of each element, which no shift depends on: Si 2p3/2 at 107.1 eV in SiH4 gas (our estimate from the 107.3 eV that Ozaki et al., 2016 give for Si 2p, which we take for the doublet's centre); C 1s at 290.84 eV in CH4 gas (as given by Wang and Chong, 2025); O 1s at 539.9 eV in H2O gas (as given by Ozaki et al., 2016).", "known_errors": "Our lab check was on free molecules. r²SCAN missed 90 measured shifts between two gases or two atoms of one by 0.14 eV on average, or 7% of their mean size (HSE06 by 0.16 eV, RPBE by 0.21 eV and PBEsol by 0.17 eV), and by 0.8 at most, and had the right sign in 86 of the 86 of 0.2 eV or more. That met our own marks. On the molecules by which we chose the PAW files, r²SCAN's shifts differed on average from those of all-electron PySCF, whose whole core relaxes, by 0.18 eV for Si (7%; 6 molecules; 0.11 eV in the final-state part alone), 0.05 eV for C (1%; 10 molecules; 0.03 eV in the final-state part alone) and 0.03 eV for O (2%; 8 molecules; 0.05 eV in the final-state part alone). A line also depends on its structure: bonds 0.02 Å shorter moved one molecule's Hf 4f by 0.22 eV.", "lines": [{"line": "Si 2p3/2", "atom": "Si1", "which_is": "Si bonded to 3 O and C", "atoms_like_it_with_itself": 1, "bond_lengths_ang": {"O": [1.63, 1.63, 1.64], "C": [1.85]}, "binding_energy_eV": {"r²SCAN": 107.31, "HSE06": 107.34, "RPBE": 107.15, "PBEsol": 107.2}, "shifts": [{"from": "free SiH4's Si bonded to 4 H", "eV": {"r²SCAN": 0.21, "HSE06": 0.24, "RPBE": 0.05, "PBEsol": 0.1}, "initial-state_part_in_r²SCAN_eV": 0.39, "final-state_part_in_r²SCAN_eV": -0.18}], "in_r²SCAN": {"bader_charge_without_and_with_the_hole_e": [3.1, 3.01]}}, {"line": "C 1s", "atom": "C2", "which_is": "C bonded to 3 H and Si", "atoms_like_it_with_itself": 1, "bond_lengths_ang": {"H": [1.09, 1.09, 1.09], "Si": [1.85]}, "binding_energy_eV": {"r²SCAN": 290.05, "HSE06": 290.08, "RPBE": 290.02, "PBEsol": 290.12}, "shifts": [{"from": "free CH4's C bonded to 4 H", "eV": {"r²SCAN": -0.79, "HSE06": -0.76, "RPBE": -0.82, "PBEsol": -0.72}, "initial-state_part_in_r²SCAN_eV": -0.04, "final-state_part_in_r²SCAN_eV": -0.75}], "in_r²SCAN": {"bader_charge_without_and_with_the_hole_e": [-0.68, -1.38]}}, {"line": "C 1s", "atom": "C3", "which_is": "C bonded to 3 H and O", "atoms_like_it_with_itself": 3, "bond_lengths_ang": {"H": [1.09, 1.09, 1.1], "O": [1.42]}, "binding_energy_eV": {"r²SCAN": 292.2, "HSE06": 292.22, "RPBE": 292.08, "PBEsol": 292.14}, "shifts": [{"from": "free CH4's C bonded to 4 H", "eV": {"r²SCAN": 1.36, "HSE06": 1.38, "RPBE": 1.24, "PBEsol": 1.3}, "initial-state_part_in_r²SCAN_eV": 1.75, "final-state_part_in_r²SCAN_eV": -0.39}], "in_r²SCAN": {"bader_charge_without_and_with_the_hole_e": [0.53, -0.54], "range_of_the_like_atoms'_initial-state_shifts_from_this_one_eV": [-0.05, 0.13]}}, {"line": "O 1s", "atom": "O4", "which_is": "O bonded to C and Si", "atoms_like_it_with_itself": 3, "bond_lengths_ang": {"C": [1.42], "Si": [1.63]}, "binding_energy_eV": {"r²SCAN": 537.84, "HSE06": 537.82, "RPBE": 537.74, "PBEsol": 537.95}, "shifts": [{"from": "free H2O's O bonded to 2 H", "eV": {"r²SCAN": -2.06, "HSE06": -2.08, "RPBE": -2.16, "PBEsol": -1.95}, "initial-state_part_in_r²SCAN_eV": -0.41, "final-state_part_in_r²SCAN_eV": -1.65}], "in_r²SCAN": {"bader_charge_without_and_with_the_hole_e": [-1.38, -0.76], "range_of_the_like_atoms'_initial-state_shifts_from_this_one_eV": [0.0, 0.06]}}], "agreement_of_the_functionals": {"shifts_whose_sign_they_agree_on": 3, "shifts_whose_sign_they_disagree_on": 0, "other_shifts_within_0.1_eV_of_zero_in_one_or_more": 1, "their_mean_span": "0.16 eV, or 14% of the shifts' mean size"}, "structure": {"about": "In Å. The atoms with lines are numbered.", "atoms": ["Si1 0.00 0.00 0.00", "C2 0.13 -0.70 -1.70", "C3 2.47 0.89 0.61", "O4 1.11 1.15 0.32", "H -0.63 -1.46 -1.88", "H 0.00 0.08 -2.45", "H 1.11 -1.16 -1.86", "H 2.98 0.45 -0.25", "H 2.56 0.20 1.46", "H 2.95 1.83 0.86", "C -1.90 1.38 1.28", "O -1.48 0.68 0.12", "H -1.34 2.31 1.40", "H -1.77 0.77 2.18", "H -2.96 1.61 1.16", "C -0.55 -2.33 1.22", "O 0.23 -1.15 1.15", "H -0.32 -2.84 2.15", "H -0.31 -3.01 0.39", "H -1.62 -2.10 1.19"]}, "run_times": ["the ground state of a molecule in VASP, in PBEsol and then RPBE and then r²SCAN and then HSE06 (20 atoms): 201 s on 16 vCPUs (Intel Xeon).", "a core hole of a molecule in VASP, in PBEsol and then RPBE and then r²SCAN and then HSE06, 4 runs (20 atoms): 164 to 251 s each on 16 vCPUs (AMD EPYC, Intel Xeon)."]}